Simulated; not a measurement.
{"property": "capture of carriers at a defect's level", "host": "4H-SiC", "formula": "SiC", "space_group": "P6_3mc", "defect": "Be on a site of C", "symbol": "Be_C", "level": "(-1/-2)", "lies_on": "the quasi-cubic site of C", "series": ["Capture at the levels of Be_C in 4H-SiC", "Capture at the (-1/-2) level of Be_C in 4H-SiC, alone and with a neighbouring defect", "Capture at the (-1/-2) level of defects on a site of C in 4H-SiC", "Capture at the (-1/-2) level of Be on a group-IV site, in several hosts"], "method": "Every value is calculated by DFT, and not measured, in our plane-wave PAW DFT code. Each is under its method's name: the screened hybrid HSE06; DD-r²SCAN, which is r²SCAN with a share of 1/ε∞ = 0.151 of unscreened exact exchange; the middle-range hybrid HISS; or plain r²SCAN, whose gap is too narrow. The cell has 160 sites, on r²SCAN's lattice, with a shifted 2×2×2 k-mesh and smooth cutoffs centred on 390 eV (HSE06, DD-r²SCAN, HISS and r²SCAN). Each charge's start came from a search of many sites, shapes and spins in r²SCAN and HSE06. HSE06 relaxed those starts. To find two states that a downhill path joins, one charge's structure is then given the other charge and relaxed. Each method relaxed both states at those spins, and followed each along the line through the minima, with closed shells kept unpolarised. Lower electronic states were searched for at both minima's structures, and not at the other points. The points take a looser SCF tolerance than the default, which moved a test's energy by under 0.2 meV. Where the carrier leaves its orbital on the defect, the difference of the two curves is extended as a straight line. Levels have Kumagai and Oba's correction (Phys. Rev. B 89, 195205), and count from that method's own band edges. The ions beyond the cell are added, as a second vibration that a point charge displaces, to the relaxation energies, Huang–Rhys factors, light, barriers and cross-sections. Cross-sections follow Alkauskas, Yan and Van de Walle (Phys. Rev. B 90, 075202), on each method's anharmonic curves. All take HSE06's electron–phonon coupling with the bands within 26 meV of the edge, uncorrected for the cell's charge, and a point charge's Sommerfeld factor at HSE06's harmonic mean mass. That analysis is by our own code. There is no spin–orbit coupling, dispersion term, vibrational entropy or narrowing of the gap by vibrations.", "lab_check": {"result": "This kind missed most of the marks that were set before it was compared with measurements. Only its levels passed. The figures are HSE06's, mostly for Si, Ge and GaN, and no gate oxide or silicon nitride was checked.", "levels": "Passed in HSE06 and DD-r²SCAN, and missed in the other two. 55 of 57 were found, and missed by 0.13 eV on average (10% of the gap), and by up to 0.67. DD-r²SCAN's missed by 0.13, HISS's by 0.18 and r²SCAN's by 0.28. Differences within a host missed by 0.14 eV, which is 90% of their mean size, though those over 0.2 eV had the right sign in 93% of pairs. The only three in oxides (Ga₂O₃ and ZnO) were all about 0.4 eV too shallow (34 to 71% of their depth). HSE06's gaps of GaN and AlN are 8% too narrow, and the other hybrids' 5 to 16% too wide. Oxides' gaps may be further off.", "relaxation_energies": "Missed. 20 were too large by 0.17 eV on average (53% of the measured mean), as an offset and not a factor, and the other hybrids' were larger still. In GaN about 0.07 eV of that comes from how the measured ones are defined. Changes within a host were good to 28%, and those over 0.1 eV had the right sign in 96% of pairs. Ten phonon energies were 37% too low, largely as they leave out the ions beyond the cell.", "light": "Missed. All 16 energies were too low, by 0.45 eV on average (17%; DD-r²SCAN's missed by 12% and HISS's by 11%) and by up to 1.3 in ZnO, though changes over 0.2 eV within a host all had the right sign. Ten widths in GaN were within 11% on average, but their order was unreliable.", "cross_sections": "Missed badly. 30 of 44 got a value. The 16 that release under three times their relaxation energy were off by a median factor of 10, and by up to 10⁵. The other 14 were off by a median factor of about 6,000, and by up to 10¹⁰ or more, nearly all too low, as were all 7 at attractive centres.", "barriers": "Missed. The cross-sections' own had a value for only 11, which missed by 0.02 eV on average, or as much as their size. Of the 16 classical barriers on the curves, 8 were under 0.1 eV, and the rest were 0.12 to 2.3 eV. So a high barrier or a small cross-section here doesn't show that the real capture is slow."}, "known_error": "A random sample, of 69 levels of 25 defects, was repeated in HSE06 in a cell about twice as large, at one k-point. In gaps over 2 eV the levels moved by 0.3% of the gap on average, the relaxation energies by 1.5% of their mean and the barriers by 5% of theirs. In narrower gaps those were 1.3%, 7% and 27%, the last mostly in a few cases. Cross-sections typically moved under twofold, but at worst by over 10⁵ (in Ge). By the later, fuller set of those repeats, about one in nine distances between the minima, and one in seven Huang–Rhys factors, moved by 10% or more. Searching 26 crossings in all coordinates changed their barriers by about 20% of their mean, and lowered 5 by over 0.1 eV. In a small cell, VASP's HSE06 repeated 172 sums of the two relaxation energies to 0.3% of their mean in the wider gaps, and to 0.5% in the narrower. In one more it ended in another electronic state, and was 55% higher. A barrier that rests on an extended curve is rough. Searching 47 defects again, with three times the random moves, found a state that was over 0.1 eV lower at 5 of their 154 stable charges (3%), all in oxides.", "definitions": "Q is the mass-weighted distance along the straight line from the higher charge's minimum (x = 0) to the lower's (x = 1). A charge's relaxation energy is its energy at the other's structure above its own minimum. Its phonon energy is from the cell's curvature along Q about that minimum, and its Huang–Rhys factor counts the phonons in its relaxation. A barrier on the curves is the least classical energy at which the two states meet, with the carrier at its band's edge. Tunnelling or a crossing off the line can make a real activation energy far lower, and a repulsive centre's field adds to it. Marcus's is (released − λ)²/4λ, for the mean relaxation energy λ, where the two are within twofold. A capture is inverted if it releases more than the final charge's relaxation energy. Light's energies are vertical ones, between the level and that band's edge. They're given where they lie in the gap and both charges keep the carrier on the defect, and don't show that it glows. A width is at half height, for a Gaussian. It takes one vibration along the line for all those in the cell, and so is narrower than they would give wherever soft and stiff ones both take part. A cross-section is for direct capture by many phonons alone, into one final structure, and is the coefficient over √(3kT/m), with the density-of-states mass. It leaves out capture through excited or hydrogen-like states, other vibrations, Auger capture and light, so a real one can be far larger. The carrier is taken to be in its band, though many oxides trap holes by themselves. A host's atom between the sites, with an empty site beside it, has sometimes just swung aside by about 1 Å, with its bonds whole. A small v is a vacancy.", "notes_with_values_in_HSE06_unless_they_name_another_method": ["Some of these results are doubtful; see the notes after them."], "band_gap_eV": {"HSE06": 3.14, "DD-r²SCAN": 3.5, "HISS": 3.68, "r²SCAN": 2.61}, "level_above_valence_band_eV": {"HSE06": 2.22, "DD-r²SCAN": 2.42, "HISS": 2.57, "r²SCAN": 1.91}, "distance_between_the_minima_u½Å": {"HSE06": 0.94, "DD-r²SCAN": 0.99, "HISS": 0.96, "r²SCAN": 0.97}, "longest_move_of_an_atom_Å": {"HSE06": 0.08, "DD-r²SCAN": 0.08, "HISS": 0.08, "r²SCAN": 0.08}, "part_of_each_relaxation_energy_from_ions_beyond_the_cell_eV": 0.09, "states": [{"charge": -1, "net_spin_μB": 1, "relaxation_energy_eV": {"HSE06": 0.41, "DD-r²SCAN": 0.43, "HISS": 0.46, "r²SCAN": 0.4}, "phonon_energy_meV": {"HSE06": 56, "DD-r²SCAN": 54, "HISS": 58, "r²SCAN": 53}, "Huang_Rhys_factor": {"HSE06": 6.6, "DD-r²SCAN": 7.0, "HISS": 7.1, "r²SCAN": 6.6}}, {"charge": -2, "net_spin_μB": 0, "structure_in_HSE06": "One Be lies on a 4-fold site of C, with 4 Si at 1.95 Å.", "relaxation_energy_eV": {"HSE06": 0.41, "DD-r²SCAN": 0.41, "HISS": 0.46, "r²SCAN": 0.38}, "phonon_energy_meV": {"HSE06": 56, "DD-r²SCAN": 53, "HISS": 58, "r²SCAN": 51}, "Huang_Rhys_factor": {"HSE06": 6.5, "DD-r²SCAN": 6.9, "HISS": 7.0, "r²SCAN": 6.4}}], "electron_capture": {"reaction": "Be_C(-1) + e⁻ → Be_C(-2)", "centre": "repulsive", "energy_released_eV": {"HSE06": 0.92, "DD-r²SCAN": 1.09, "HISS": 1.11, "r²SCAN": 0.7}, "barrier_on_the_curves_eV": {"r²SCAN": 0.07}, "Marcus's_barrier_eV": {"HSE06": 0.15, "DD-r²SCAN": 0.26, "HISS": 0.23, "r²SCAN": 0.06}, "emitted_light_eV": {"HSE06": 0.51, "DD-r²SCAN": 0.67, "HISS": 0.66, "r²SCAN": 0.32}, "its_width_at_0_K_eV": {"HSE06": 0.4, "DD-r²SCAN": 0.39, "HISS": 0.42}, "absorbed_light_that_frees_the_carrier_eV": {"HSE06": 1.34, "DD-r²SCAN": 1.52, "HISS": 1.57, "r²SCAN": 1.1}, "direct_multiphonon_cross_section_at_300_K_cm²": {"HSE06": 1.4e-20, "DD-r²SCAN": 1.9e-21, "HISS": 3.7e-21, "r²SCAN": 6.3e-20}, "its_range_among_the_hybrids_in_decades": 0.9, "in_HSE06": {"coupling_eV_per_u½Å": 0.0028, "coupling_taken_at": "Be_C(-2)", "Sommerfeld_factor_at_300_K": 0.014, "coefficient_at_300_K_cm³_per_s": 2.7e-13, "cross_section_cm²": {"150 K": 3e-21, "450 K": 3.4e-20}, "its_activation_energy_near_300_K_eV": 0.06}}, "hole_capture": {"reaction": "Be_C(-2) + h⁺ → Be_C(-1)", "centre": "attractive", "energy_released_eV": {"HSE06": 2.22, "DD-r²SCAN": 2.42, "HISS": 2.57, "r²SCAN": 1.91}, "barrier_rests_on_an_extended_curve_in": "HSE06, DD-r²SCAN, HISS and r²SCAN", "barrier_on_the_curves_eV": {"HISS": "over 2.5"}, "Marcus's_barrier_eV": {"HSE06": 1.96, "DD-r²SCAN": 2.35, "HISS": 2.43, "r²SCAN": 1.48}, "emitted_light_eV": {"HSE06": 1.81, "DD-r²SCAN": 1.98, "HISS": 2.11, "r²SCAN": 1.51}, "its_width_at_0_K_eV": {"HSE06": 0.4, "DD-r²SCAN": 0.4, "HISS": 0.41, "r²SCAN": 0.39}, "absorbed_light_that_frees_the_carrier_eV": {"HSE06": 2.63, "DD-r²SCAN": 2.83, "HISS": 3.03, "r²SCAN": 2.29}, "doubts_on_the_cross_section": "In HSE06 the capture releases over three times its relaxation energy, where one vibration gives far too little, and other routes usually take over. An attractive centre often captures much faster through its hydrogen-like states.", "direct_multiphonon_cross_section_at_300_K_cm²": {"HSE06": 1.8e-23, "DD-r²SCAN": "under 1e-24", "HISS": "under 1e-24", "r²SCAN": 3.3e-21}, "in_HSE06": {"coupling_eV_per_u½Å": 0.045, "coupling_taken_at": "Be_C(-1)", "Sommerfeld_factor_at_300_K": 27.0, "coefficient_at_300_K_cm³_per_s": 1.6e-16, "cross_section_cm²": {"150 K": 1.1e-23, "450 K": 7e-23}, "its_activation_energy_near_300_K_eV": 0.06}}, "agreement_between_methods": {"the_level_lies": {"in the gap's upper half": "HSE06, DD-r²SCAN, HISS and r²SCAN"}, "the_lower_barrier_on_the_curves_is": {"the electron's": "HSE06, DD-r²SCAN, HISS and r²SCAN"}, "the_electron's_capture_is": {"inverted": "HSE06, DD-r²SCAN, HISS and r²SCAN"}, "the_hole's_capture_is": {"inverted": "HSE06, DD-r²SCAN, HISS and r²SCAN"}, "range_of_λ_among_the_hybrids_as_percent_of_its_mean": 10}, "atoms_in_HSE06": {"orbital_that_takes_the_carrier": "By Löwdin's projections at x = 0.5 and one k-point, which can make like atoms differ, it has 30% on Si4 (mostly p), 24% on Si3 (mostly p) and 7% on Be1 (mostly p), and 5% on the half of the atoms that is furthest from the defect.", "bonds_and_near_distances_that_change_most_Å_from_-1_to_-2": ["Si4–Be1 2.028 → 1.949", "Si3–Be1 2.014 → 1.949", "Si6–C2 1.884 → 1.842", "Si4–C4 1.883 → 1.923", "Si5–C1 1.882 → 1.843", "Si3–C3 1.885 → 1.923"], "columns": "atom | place at x = 0, in Å from the defect's middle | move to x = 1, in Å | moments at x = 0 and 1, in μB | Bader charges likewise", "nearest_atoms": ["Be1 | 0.00 0.00 0.00 | 0.04 0.04 0.04 | 0.17 0.00 | 1.32 1.33", "Si1 | -1.61 -0.90 0.70 | 0.05 0.02 -0.02 | 0.04 0.00 | 1.49 1.50", "Si2 | 0.04 0.05 -1.97 | 0.00 0.00 0.06 | 0.04 0.00 | 1.51 1.53", "Si3 | 1.69 -0.83 0.73 | -0.05 -0.05 -0.05 | 0.17 0.00 | 1.73 1.50", "Si4 | 0.10 1.89 0.72 | -0.06 -0.01 -0.04 | 0.20 0.00 | 1.80 1.50", "C1 | 1.58 -2.62 0.04 | 0.03 -0.05 0.00 | 0.06 0.00 | -2.82 -2.88", "C2 | -1.49 2.70 0.03 | -0.03 0.06 0.00 | 0.06 0.00 | -2.82 -2.88", "C3 | 1.62 -0.85 2.61 | 0.00 -0.01 -0.01 | 0.01 0.00 | -2.87 -2.87", "C4 | 0.05 1.85 2.60 | -0.01 0.01 0.00 | 0.02 0.00 | -2.86 -2.87", "Si5 | 3.12 -3.51 0.66 | 0.00 -0.01 0.00 | 0.02 0.00 | 2.85 2.86", "Si6 | -1.50 4.48 0.66 | -0.01 0.01 0.00 | 0.02 0.00 | 2.85 2.87"]}, "curves_in_HSE06": {"columns": "x | Q in u½Å | the cell's energy in eV above its own minimum, of Be_C(-1) | of Be_C(-2). Brackets mark a point that the curve leaves out, as one charge's electrons are changing their state there or before it, and a dash one that wasn't obtained.", "points": ["-2.91 | -2.72 | 2.580 | (4.289)", "-2.10 | -1.97 | 1.389 | 2.883", "-1.36 | -1.28 | 0.595 | 1.736", "-0.65 | -0.61 | 0.139 | 0.874", "0.00 | 0.00 | 0.000 | 0.326", "0.25 | 0.23 | 0.020 | 0.185", "0.50 | 0.47 | 0.081 | 0.083", "0.75 | 0.70 | 0.183 | 0.021", "1.00 | 0.94 | 0.326 | 0.000", "1.65 | 1.55 | (0.633) | 0.142", "2.33 | 2.19 | – | 0.602", "3.03 | 2.84 | – | 1.399", "3.77 | 3.53 | – | 2.595"]}, "host_crystal": {"primitive_cell_Å": ["3.0779 0.0000 0.0000", "-1.5390 2.6655 0.0000", "0.0000 0.0000 10.0772"], "supercell_matrix": [[0, 4, 0], [2, -1, -1], [-5, -2, 0]], "nearest_image_Å": 12.3, "means_over_directions_in_r²SCAN": {"optical_permittivity": 6.64, "static_permittivity": 10.0, "mean_longitudinal_optical_phonon_meV": 121}, "masses_of_one_band_and_valley_in_HSE06": {"electron": {"density_of_states": 0.35, "harmonic_mean": 0.34}, "hole": {"density_of_states": 1.6, "harmonic_mean": 0.68}}}, "notes_on_the_results": {"notes_with_values_in_HSE06_unless_they_name_another_method": ["The search for starts, in HSE06 or r²SCAN, met a state a little under its own lowest Be_C(-2), at this charge or another, in which the host had rearranged further or another defect had formed. That state wasn't taken as a start."]}, "run_times": ["HSE06 relaxation and search for lower electronic states in our DFT code, 3 runs (160 atoms): 18 to 28 s each on one H200.", "HSE06 in our DFT code: both charges' relaxations, the points of both curves, and the searches for lower electronic states (160 atoms): 155 s on one H200.", "HSE06 relaxation of the perfect supercell, and band edges in the primitive cell, in our DFT code (160 atoms): 12 s on one H200.", "HSE06 electron–phonon couplings with the band edges in our DFT code (160 atoms): 88 s on one H200.", "DD-r²SCAN in our DFT code: both charges' relaxations, the points of both curves, and the searches for lower electronic states (160 atoms): 264 s on one H200.", "DD-r²SCAN relaxation of the perfect supercell, and band edges in the primitive cell, in our DFT code (160 atoms): 15 s on one H100.", "HISS in our DFT code: both charges' relaxations, the points of both curves, and the searches for lower electronic states (160 atoms): 250 s on one H200.", "HISS relaxation of the perfect supercell, and band edges in the primitive cell, in our DFT code (160 atoms): 33 s on one H200.", "r²SCAN in our DFT code: both charges' relaxations, the points of both curves, and the searches for lower electronic states (160 atoms): 709 s on 32 vCPUs (AMD EPYC).", "r²SCAN relaxation of the perfect supercell, and band edges in the primitive cell, in our DFT code (160 atoms): 17 s on 32 vCPUs (AMD EPYC)."]}